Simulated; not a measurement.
{"formula": "FeRh2Ir8", "space_group": "C2/m", "property": "magnetic ground state among collinear orders", "method": {"name": "r²SCAN", "program": "dft", "known_error": "On metals of V to Ni other than oxides and halides in our tests, it told rightly whether a magnet has a net moment or is an antiferromagnet in 82 of 96, made strong magnets' net moments 14% too large on average, and gave moments to 13 of 22 that have no magnetic order. Its competing phases and elements may have used any of our builds. Put on one zero, their energies agreed within 0.13 meV per atom in nine of ten, but about one magnetic run in fifty ended in another state."}, "notes": ["The moments are spins alone, and a site's is that within a sphere whose radius is about 0.4 of its atom's shortest bond.", "A label such as Ir1 counts that element's sites, in the structure's order.", "The values with spin–orbit coupling rest on a further run, with no atom moved and the spins started along c. All the others leave it out.", "r²SCAN puts the magnetic metals Cr, Fe and Co too low in energy beside many of their compounds, so one that has been made can seem unstable, most of all where that element is among its competing phases.", "Plain r²SCAN's moments in the antiferromagnetic metals that we tested were about right where the measured ones are large, but 1 to 2 μB too high where those are about 2 μB or less. Plain r²SCAN also gives moments, small or large, to many metals that have no magnetic order."], "caution": "Some of these results are doubtful; see the notes after them.", "values": {"magnetic_order": "antiferromagnetic", "kind_of_order_is_decided_in_this_method": true, "net_moment_μB_per_formula_unit": 0.0, "site_moments_μB": {"Fe": [3.19, -3.19], "Rh": [0.11, -0.11], "Ir1": [0.09, -0.09], "Ir2": [0.04, -0.04], "Ir3": [0.04, -0.04], "Ir4": [0.06, -0.06]}, "with_spin_orbit": {"sizes_of_spin_moments_μB": {"Fe": 3.17}}, "without_it_on_the_same_k_points": {"sizes_of_spin_moments_μB": {"Fe": 3.19}}, "list_of_orders": [{"order": "spins opposed in none of the Fe–Fe pairs at 3.82 Å, all at 6.04 Å and half at 7.15 Å", "energy_meV_per_magnetic_atom": -26}, {"order": "the ground state's order (spins opposed in none of the Fe–Fe pairs at 3.82 Å, all at 6.04 Å and all at 7.15 Å)", "energy_meV_per_magnetic_atom": -23}, {"order": "spins opposed in none of the Fe–Fe pairs at 3.82 Å, none at 6.04 Å and half at 7.15 Å", "energy_meV_per_magnetic_atom": -8.1}, {"order": "parallel spins", "energy_meV_per_magnetic_atom": 0}, {"order": "spins opposed in all of the Fe–Fe pairs at 3.82 Å, none at 6.04 Å and 3/4 at 7.15 Å", "energy_meV_per_magnetic_atom": 7.1}]}, "structure": {"cell": {"a": 13.775, "b": 3.823, "c": 6.041, "beta": 105.24}, "sites": [["Fe", "2a", 0, 0, 0], ["Rh", "4i", 0.2726, 0, 0.3614], ["Ir", "4i", 0.0903, 0, 0.4542], ["Ir", "4i", 0.1806, 0, 0.9081], ["Ir", "4i", 0.3641, 0, 0.8192], ["Ir", "4i", 0.4557, 0, 0.2701]], "relaxed_in": "r²SCAN", "starting_structure": "a calculated one from the Alexandria database"}, "ground_state": {"method": "r²SCAN", "program": "dft", "energy_above_hull_meV_per_atom": 19}, "notes_on_the_results": {"notes": ["By their coarse meshes of k-points, the list's energies can be several meV off.", "Spins are parallel out to 3.82 Å, and opposed in all of the Fe–Fe pairs at 6.04 Å and in all at 7.15 Å.", "This is the lowest state found from seven collinear starts. The list's distances and energies, per Fe, are from rougher runs with fewer k-points, on the structure relaxed from parallel spins. With the two compared states relaxed and with the full k-points, this state lies 25 meV per Fe below parallel spins. The order that is lowest in the list ends 4.3 meV per Fe above this one. The list leaves out further states, from +16.4 up."]}}